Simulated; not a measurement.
{"formula": "C10H15Cl2N3Zn", "space_group": "P-1", "property": "orbital make-up of the electronic states", "method": {"name": "r²SCAN+rVV10, with Löwdin's projections of the states", "program": "our DFT code", "known_error": "In our tests on 61 crystals, our DFT code and VASP agreed within 0.05 eV on a centre and 1 point on a share nine times in ten, but another choice of orbitals often changes a share by 10 to 60% of itself, and typically moves a centre by 0.1 eV, or by 0.3 for an early metal's d and 0.7 for a metal's p."}, "notes": ["Our DFT code projects the states on free atoms' orbitals, made orthogonal by Löwdin's method, and our own script averages over energy, so counts and shares are approximate.", "A shell's centre is the mean energy of the middle 80% of its filled states, over all its element's atoms, and its marks are the means around their 10% and 90% points. Its count includes its share of the bonds, so a formally empty shell has one too.", "What a shell has below the lowest energy that is counted, as in the 2s bands of N, O and F, is left out, so its count can be short.", "In our tests against measurement (in arXiv:1505.05245 and arXiv:2007.11150), r²SCAN put the d states of Zn and Cd 1.6 to 3.2 eV too high.", "Energies are from the valence-band top, and states are counted down to −12 eV, or −17 for Zn 3d. A shell may have gaps between its marks, so its centre is a mean and needn't be a level. Weight in a distant band can pull a mark far out, and the centre too.", "The shares of the highest filled and the lowest empty state are means over any states that are degenerate with them. Those within 0.3 eV can differ, since a flatter band nearby can outweigh that state.", "The rest of the states lies in shells that aren't named, such as most elements' outer s, or in no orbital, as between the atoms. Most metals' empty p shells aren't projected on, so their neighbours' counts and shares take in part of that weight.", "The remaining notes are on the crystal's structure and ground state.", "In a crystal of molecules, the gap in r²SCAN+rVV10 was typically 35 to 45% narrower than by G₀W₀ in our tests."], "structure": {"cell": {"a": 7.21, "b": 7.884, "c": 11.477, "alpha": 99.54, "beta": 103.96, "gamma": 100.07}, "sites": [["N", "2i", -0.0054, 0.1935, 0.2202], ["N", "2i", 0.0897, 0.931, 0.3145], ["N", "2i", 0.2836, 0.3179, 0.1208], ["H", "2i", 0.0855, 0.5935, 0.456], ["H", "2i", 0.045, 0.1645, 0.9731], ["H", "2i", 0.0969, 0.5665, 0.7825], ["H", "2i", 0.1205, 0.7009, 0.9272], ["H", "2i", 0.1696, 0.5498, 0.1216], ["H", "2i", 0.1844, 0.3474, 0.9368], ["H", "2i", 0.2482, 0.3489, 0.5401], ["H", "2i", 0.2628, 0.4995, 0.2663], ["H", "2i", 0.2652, 0.8422, 0.7271], ["H", "2i", 0.2914, 0.7824, 0.3612], ["H", "2i", 0.2822, 0.1576, 0.9563], ["H", "2i", 0.3494, 0.0985, 0.6276], ["H", "2i", 0.4389, 0.6823, 0.903], ["H", "2i", 0.4403, 0.5518, 0.7607], ["H", "2i", 0.4956, 0.5265, 0.1013], ["Zn", "2i", 0.2595, 0.1127, 0.2335], ["C", "2i", 0.0266, 0.6543, 0.8324], ["C", "2i", 0.0297, 0.6963, 0.4163], ["C", "2i", 0.0851, 0.0345, 0.6813], ["C", "2i", 0.1301, 0.8833, 0.7327], ["C", "2i", 0.1469, 0.8014, 0.3633], ["C", "2i", 0.1524, 0.2711, 0.5809], ["C", "2i", 0.1773, 0.4419, 0.1709], ["C", "2i", 0.193, 0.2426, 0.9891], ["C", "2i", 0.2107, 0.1322, 0.6298], ["C", "2i", 0.4877, 0.4088, 0.1408], ["Cl", "2i", 0.3699, 0.907, 0.1224], ["Cl", "2i", 0.4943, 0.2631, 0.4081]], "relaxed_in": "r²SCAN+rVV10", "starting_structure": "a measured one from the Crystallography Open Database"}, "values": {"filled_shells": {"N 2p": {"electrons_per_atom": 3.5, "centre_eV": -4.38, "lower_mark_eV": -8.9, "upper_mark_eV": -0.7}, "H 1s": {"electrons_per_atom": 0.7, "centre_eV": -5.45, "lower_mark_eV": -9.7, "upper_mark_eV": -2.6}, "Zn 3d": {"electrons_per_atom": 10.0, "centre_eV": -4.79, "lower_mark_eV": -5.3, "upper_mark_eV": -3.4}, "C 2p": {"electrons_per_atom": 2.8, "centre_eV": -5.24, "lower_mark_eV": -9.2, "upper_mark_eV": -2.1}, "Cl 3p": {"electrons_per_atom": 5.7, "centre_eV": -1.26, "lower_mark_eV": -3.2, "upper_mark_eV": -0.7}}, "shares_within_0.3_eV_of_the_valence_band_top_percent": {"N 2p": 49, "Cl 3p": 15, "H 1s": 13, "Zn 3d": 8, "C 2p": 7, "the rest": 7}, "shares_within_0.3_eV_of_the_conduction_band_bottom_percent": {"C 2p": 58, "N 2p": 33, "H 1s": 3, "Cl 3p": 2, "the rest": 4}, "shares_of_the_highest_filled_state_percent": {"N 2p": 50, "Cl 3p": 14, "H 1s": 13, "C 2p": 8, "Zn 3d": 8, "the rest": 7}, "shares_of_the_lowest_empty_state_percent": {"C 2p": 60, "N 2p": 32, "H 1s": 3, "the rest": 4}}, "ground_state": {"method": "r²SCAN+rVV10", "program": "our DFT code", "energy_above_hull_meV_per_atom": 172, "magnetic_order": "none"}, "notes_on_the_results": {"notes": ["The remaining notes are on the crystal's structure and ground state.", "Its volume ends 7% smaller than in the measured structure from which it began. The calculation leaves out thermal and zero-point expansion."]}, "run_times": {"this_property": ["Our DFT code, r²SCAN+rVV10 single point with density of states (62 atoms, 48 k-points, 320-point k-mesh for the density of states): 1.8 min on 16 vCPUs (AMD EPYC)."]}}